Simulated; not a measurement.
{"formula": "ZnSnAs2", "space_group": "I-42d", "property": "relaxed structure and ground state", "method": {"name": "PBE", "program": "dft", "in_general": "The crystal is relaxed with density functional theory in a plane-wave PAW code, using PBE, a GGA functional, with spin. DFT starts from a learned potential's guess (PET-MAD or PET-OMat) where that lies near the starting structure, and from the starting structure too where the guess goes far. A few collinear magnetic orders are tried wherever a moment survives, and the relaxation keeps the starting symmetry unless such an order lowers it. All this is at 0 K, for perfectly ordered crystals, without zero-point energy, spin–orbit coupling, a Hubbard U or long-range dispersion forces."}, "values": {"volume_Å3_per_atom": 26.27, "density_g_per_cm3": 5.28, "formation_energy_eV_per_atom": -0.191, "band_gap_eV": 0.0, "magnetic_order": "none"}, "structure": {"cell": {"a": 5.938, "c": 11.919}, "sites": [["Zn", "4a", 0, 0, 0], ["Sn", "4b", 0, 0, 0.5], ["As", "8d", 0.2262, 0.25, 0.125]], "relaxed_in": "PBE", "starting_structure": "a measured one from the Crystallography Open Database", "before_relaxation": {"space_group": "I-42d", "cell": {"a": 5.851, "c": 11.702}, "sites": [["Zn", "4a", 0, 0, 0], ["Sn", "4b", 0, 0, 0.5], ["As", "8d", 0.237, 0.25, 0.125]]}}, "measured": ["Measured at an unlisted temperature: a = 5.851 Å and c = 11.702 Å (Pfister, Acta Crystallographica 16, 153, 1963; COD 2310651). The relaxed volume is 4.9% larger. In the measured cell, the relaxed fractional coordinates put every atom within 0.07 Å of its measured place."], "notes_on_the_results": {"notes": ["Relaxed ZnSnAs₂: space group I-42d, 8 atoms in the primitive cell, 26.27 Å³ per atom, 5.28 g/cm³", "Neighbours: Zn has 4 As at 2.50 Å [ZnAs₄ tetrahedron]. Sn has 4 As at 2.66 Å [SnAs₄ tetrahedron]. As has 2 Zn at 2.50 Å and 2 Sn at 2.66 Å.", "Formation energy: −0.191 eV per atom, from hcp Zn (space group P6_3/mmc), grey Sn (space group Fd-3m) and grey As (space group R-3m).", "Magnetism: no moments survive from a start with parallel spins.", "Band gap (PBE): none, or under 0.05 eV, as the valence and conduction bands touch or nearly do. They are at most 0.01 eV apart, and the search goes no further. The density of states at the Fermi level, averaged over about 0.1 eV, is under 0.02 per eV per atom."]}, "run_times": {"this_calculation": ["PBE single point, 4 runs (8 atoms): from 5 s (147 k-points, light settings) to 13 s (147 k-points, spin-polarised, light settings) on 4 vCPUs (Intel Xeon), summing to 43 s.", "PBE relaxation (8 atoms, 200 k-points, 5 steps): 40 s on 4 vCPUs (Intel Xeon).", "PBE single point with band energies, 2 runs (8 atoms, 200 k-points): 10 s (bands at 13 k-points) and 56 s (bands at 112 k-points) on 4 vCPUs (Intel Xeon).", "PBE single point with band energies (8 atoms, 200 k-points, bands at 301 k-points): 46 s on 16 vCPUs (Intel Xeon).", "Together these used 22 vCPU-minutes."]}}